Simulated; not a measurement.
{"formula": "VMnB3", "space_group": "Cmcm", "property": "magnetic ground state among collinear orders", "method": {"name": "r²SCAN", "program": "dft", "known_error": "On metals of V to Ni other than oxides and halides in our tests, it told rightly whether a magnet has a net moment or is an antiferromagnet in 82 of 96, made strong magnets' net moments 14% too large on average, and gave moments to 13 of 22 that have no magnetic order. Its competing phases and elements may have used one too. Put on one zero, their energies agreed within 0.13 meV per atom in nine of ten, but about one magnetic run in fifty ended in another state."}, "notes": ["The moments are spins alone, and a site's is that within a sphere whose radius is about 0.4 of its atom's shortest bond.", "A label such as B3 counts that element's sites, in the structure's order.", "r²SCAN can give a metal moments that are too large, or that the real one lacks, and can choose the wrong order."], "caution": "Some of these results are doubtful; see the notes after them.", "values": {"magnetic_order": "antiferromagnetic", "kind_of_order_is_decided_in_this_method": true, "net_moment_μB_per_formula_unit": 0.0, "site_moments_μB": {"V": [0.17, -0.17], "Mn": [2.21, -2.21], "B3": [0.07, -0.07]}, "list_of_orders": [{"order": "the ground state's order (spins opposed in none of the Mn–Mn pairs at 2.66 Å and all at 7.50 Å)", "energy_meV_per_magnetic_atom": -21}, {"order": "parallel spins", "energy_meV_per_magnetic_atom": 0}, {"order": "spins opposed in half of the Mn–Mn pairs at 2.66 Å and half at 7.50 Å", "energy_meV_per_magnetic_atom": 137}, {"order": "spins opposed in all of the Mn–Mn pairs at 2.66 Å and all at 7.50 Å", "energy_meV_per_magnetic_atom": 164}]}, "structure": {"cell": {"a": 3.019, "b": 17.916, "c": 2.963}, "sites": [["V", "4c", 0, 0.0718, 0.25], ["Mn", "4c", 0, 0.7954, 0.25], ["B", "4c", 0, 0.3793, 0.25], ["B", "4c", 0, 0.4757, 0.25], ["B", "4c", 0, 0.6736, 0.25]], "relaxed_in": "r²SCAN", "starting_structure": "a calculated one, made by putting other elements into a structure from the Materials Project or the Crystallography Open Database and relaxing it with the learned potential PET-OMat"}, "ground_state": {"method": "r²SCAN", "program": "dft", "energy_above_hull_meV_per_atom": 0}, "notes_on_the_results": {"notes": ["By their coarse meshes of k-points, the list's energies can be several meV off.", "Spins are parallel out to 6.73 Å, and opposed in all of the Mn–Mn pairs at 7.48 Å and in none at 7.73 Å. The spins form (010) layers 1.6 to 7.3 Å apart, two up and two down.", "This is the lowest state found from 14 collinear starts. The list's distances and energies, per Mn, are from rougher runs with fewer k-points, on the structure relaxed from parallel spins. With the two compared states relaxed and with the full k-points, this state lies 23 meV per Mn below parallel spins. The list leaves out further states, from +189 up."]}}